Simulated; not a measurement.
{"series": "MoSSe (Se–Mo–S from the bottom) on one layer, parallel, on a common lattice", "what_changes": "the lower layer", "about": "These values are gathered from the members' own records, and the series may have further members that aren't given here. A pair of members is compared in the methods that have both. The methods disagree on it if two put it in opposite orders, each by more than any stated margin, and it's otherwise too close to tell if one is within that margin. Signs are counted likewise. A percentage is null where the mean size is within the margin. Agreement between methods doesn't show that they're right.", "quantities": [{"quantity": "the size of the change in the potential's step between the two hollow stackings, in mV", "methods_and_checks": ["Plane-wave PAW DFT in VASP, for free-standing layers with static nuclei, each in its method's own structure. Any values in HSE06 or the RPA are instead single points on the r²SCAN+rVV10 structures. Each layer's type of structure is assumed, and it may never have been made in that form. r²SCAN+rVV10's steps are 10% off measured ones in bilayers and 20% in thicker stacks, for BN and dichalcogenides. It puts MoS₂'s above those of WS₂, MoSe₂ and WSe₂, where the one study of all four puts it lowest. Barriers, binding energies and gaps weren't checked against measurements, and the one wall's width that was is 51% too large. "], "members": [{"member": "MoSSe (S–Mo–Se from the bottom)", "r²SCAN+rVV10": 72.1, "LDA": 100.9, "HSE06-D3(BJ)": 69.5}, {"member": "MoSe₂", "r²SCAN+rVV10": 84.7, "LDA": 120.5, "HSE06-D3(BJ)": 80.9}, {"member": "WSe₂", "r²SCAN+rVV10": 82.5, "LDA": 117.3, "HSE06-D3(BJ)": 78.5}], "agreement": {"margin": 1.0, "all methods": {"on_each_member's_sign": {"agree": 3, "disagree": 0}, "on_each_pair's_order": {"agree": 3, "disagree": 0}}, "LDA against r²SCAN+rVV10": {"on_each_member's_sign": {"agree": 3, "disagree": 0}, "on_each_pair's_order": {"agree": 3, "disagree": 0}, "mean_difference": 33.1, "mean_absolute_difference_as_percent_of_the_mean_size": 41.5, "mean_absolute_difference_in_changes_between_members_as_percent_of_their_mean_size": 55.6}, "HSE06-D3(BJ) against r²SCAN+rVV10": {"on_each_member's_sign": {"agree": 3, "disagree": 0}, "on_each_pair's_order": {"agree": 3, "disagree": 0}, "mean_difference": -3.47, "mean_absolute_difference_as_percent_of_the_mean_size": 4.3, "mean_absolute_difference_in_changes_between_members_as_percent_of_their_mean_size": 11.1}}}, {"quantity": "the barrier to sliding out of the lower hollow, in meV per cell"}, {"quantity": "the binding energy, in meV/Å²"}, {"quantity": "the spacing in the lower hollow, in Å", "methods_and_checks": ["Plane-wave PAW DFT in VASP, for free-standing layers with static nuclei, each in its method's own structure. Any values in HSE06 or the RPA are instead single points on the r²SCAN+rVV10 structures. Each layer's type of structure is assumed, and it may never have been made in that form. r²SCAN+rVV10's steps are 10% off measured ones in bilayers and 20% in thicker stacks, for BN and dichalcogenides. It puts MoS₂'s above those of WS₂, MoSe₂ and WSe₂, where the one study of all four puts it lowest. Barriers, binding energies and gaps weren't checked against measurements, and the one wall's width that was is 51% too large. "], "members": [{"member": "MoSSe (S–Mo–Se from the bottom)", "r²SCAN+rVV10": 3.312, "LDA": 3.105}, {"member": "MoSe₂", "r²SCAN+rVV10": 3.282, "LDA": 3.066}, {"member": "WSe₂", "r²SCAN+rVV10": 3.296, "LDA": 3.087}], "agreement": {"margin": 0.005, "all methods": {"on_each_member's_sign": {"agree": 3, "disagree": 0}, "on_each_pair's_order": {"agree": 3, "disagree": 0}}, "LDA against r²SCAN+rVV10": {"on_each_member's_sign": {"agree": 3, "disagree": 0}, "on_each_pair's_order": {"agree": 3, "disagree": 0}, "mean_difference": -0.211, "mean_absolute_difference_as_percent_of_the_mean_size": 6.4, "mean_absolute_difference_in_changes_between_members_as_percent_of_their_mean_size": 30.0}}}, {"quantity": "the gap in the hollow that is lower in r²SCAN+rVV10, in eV", "methods_and_checks": ["Plane-wave PAW DFT in VASP, for free-standing layers with static nuclei, each in its method's own structure. Any values in HSE06 or the RPA are instead single points on the r²SCAN+rVV10 structures. Each layer's type of structure is assumed, and it may never have been made in that form. r²SCAN+rVV10's steps are 10% off measured ones in bilayers and 20% in thicker stacks, for BN and dichalcogenides. It puts MoS₂'s above those of WS₂, MoSe₂ and WSe₂, where the one study of all four puts it lowest. Barriers, binding energies and gaps weren't checked against measurements, and the one wall's width that was is 51% too large. "], "members": [{"member": "MoSSe (S–Mo–Se from the bottom)", "r²SCAN+rVV10": 1.452, "LDA": 1.276, "HSE06": 1.867}, {"member": "MoSe₂", "r²SCAN+rVV10": 1.301, "LDA": 1.179, "HSE06": 1.692}, {"member": "WSe₂", "r²SCAN+rVV10": 1.282, "LDA": 1.257, "HSE06": 1.664}], "agreement": {"margin": 0.02, "all methods": {"on_each_member's_sign": {"agree": 3, "disagree": 0}, "on_each_pair's_order": {"agree": 1, "disagree": 1, "too_close_to_tell": 1}}, "LDA against r²SCAN+rVV10": {"on_each_member's_sign": {"agree": 3, "disagree": 0}, "on_each_pair's_order": {"agree": 1, "disagree": 0, "too_close_to_tell": 2}, "mean_difference": -0.108, "mean_absolute_difference_as_percent_of_the_mean_size": 8.0, "mean_absolute_difference_in_changes_between_members_as_percent_of_their_mean_size": 88.8}, "HSE06 against r²SCAN+rVV10": {"on_each_member's_sign": {"agree": 3, "disagree": 0}, "on_each_pair's_order": {"agree": 2, "disagree": 0, "too_close_to_tell": 1}, "mean_difference": 0.396, "mean_absolute_difference_as_percent_of_the_mean_size": 29.4, "mean_absolute_difference_in_changes_between_members_as_percent_of_their_mean_size": 19.4}}}]}